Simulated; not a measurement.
{"formula": "LiAc3V2O9", "space_group": "C2", "property": "relaxed structure and formation energy", "method": {"name": "r²SCAN+U (U = 1 eV on V)", "program": "dft", "known_error": "On oxides and halides with a U in our tests, it missed measured formation enthalpies by 0.03 eV per atom and volumes by 1% on average."}, "notes": ["A learned potential took the relaxation's first steps, and DFT finished it. No distortion of lower symmetry was looked for, except any that an order of spins or orbitals brings, so the crystal may be unstable against one.", "The values with spin–orbit coupling rest on a further run, with no atom moved and the spins started along c. All the others leave it out.", "The hull is built from a list of measured and predicted phases of these elements, in the same method. Most of those were relaxed by a learned potential and then loosely by DFT, which in a few left the potential's cell as it was.", "The energies of the metals with a U, and of O₂, F₂ and Cl₂, each have a shift that is fitted to measured formation enthalpies.", "A label such as Ac1 counts that element's sites, in the structure's order.", "The formation energy is relative to bcc Li, fcc Ac, V's fitted energy and O₂'s fitted energy.", "Our list of phases has no other structure of this formula, so none was compared.", "Actinium has no stable isotope, so this crystal is radioactive.", "Its gap is called direct or indirect in the zone of the magnetic cell, which is twice as large as the crystal's primitive cell and folds its bands.", "In our tests on six oxides and oxyhalides of Ti or V with one d electron, the gap in r²SCAN with a U was 0.1 to 0.7 eV too narrow in three, but about 0.8 too wide in the three whose measured gaps are only 0.1 to 0.2 eV.", "r²SCAN+U can choose the wrong magnetic order, or give one to a crystal that really has none.", "A U can give moments to a compound with one d electron that really has none, as it does the metal SrVO₃, and VO₂, whose ions really pair.", "With a U, an order of the d orbitals can distort a crystal far more than it really does."], "caution": "Some of these results are doubtful; see the notes after them.", "values": {"formation_energy_eV_per_atom": -3.231, "energy_above_hull_meV_per_atom": 0, "band_gap_eV": 0.92, "gap_is_direct": false, "least_direct_gap_eV": 0.93, "density_g_per_cm3": 8.45, "volume_Å3_per_atom": 12.24, "magnetic_order": "antiferromagnetic", "kind_of_order_is_decided_in_this_method": true, "net_moment_μB_per_formula_unit": 0.0, "formation_energy_with_spin_orbit_eV_per_atom": -3.226, "band_gap_with_spin_orbit_eV": 0.91, "dimensions_of_bonding": 3, "is_polar": true, "nearest_neighbours_Å": {"V–O": 1.8, "Li–O": 2.02, "Ac–O": 2.67}, "neighbours": {"Li": "6 O (2 at 2.02, 2 at 2.07 and 2 at 2.09 Å) [LiO₆ octahedron, angles 88 to 95°]", "Ac1 and Ac2": "12 O at 2.67 to 3.03 Å [AcO₁₂ cuboctahedron]", "V": "6 O at 1.80 to 2.07 Å [VO₆ octahedron, uneven bonds, angles 87 to 94°]", "O1 and O5": "2 V at 1.93 to 2.07 Å (169 to 178° apart) and 4 Ac at 2.67 to 3.03 Å", "O2, O3 and O4": "1 V at 1.80 to 1.90 Å, 1 Li at 2.02 to 2.09 Å and 4 Ac at 2.71 to 2.86 Å"}, "shortest_distances_of_other_pairs_Å": {"Ac–V": 3.31, "Li–Ac": 3.39, "Ac–Ac": 3.84, "Li–V": 3.87, "V–V": 3.98}, "lowest_mixture_of_other_formulas": [{"formula": "AcVO3", "space_group": "Pnma", "share_of_atoms": 0.333, "formation_energy_eV_per_atom": -3.262, "structure_is_by_analogy": true}, {"formula": "AcVO4", "space_group": "I4_1/amd", "share_of_atoms": 0.267, "formation_energy_eV_per_atom": -3.22, "structure_is_by_analogy": true}, {"formula": "Ac2O3", "space_group": "P-3m1", "share_of_atoms": 0.222, "formation_energy_eV_per_atom": -3.688, "structure_is_from": "the Materials Project"}, {"formula": "Li3VO4", "space_group": "Pmn2_1", "share_of_atoms": 0.178, "formation_energy_eV_per_atom": -2.5, "structure_is_from": "the Materials Project"}], "energy_above_that_mixture_meV_per_atom": -21}, "structure": {"cell": {"a": 9.726, "b": 5.525, "c": 6.837, "beta": 91.28}, "sites": [["Li", "2a", 0, 0, 0], ["Ac", "2b", 0, 0.0056, 0.5], ["Ac", "4c", 0.1672, 0.4982, 0.8419], ["V", "4c", 0.1655, 0.5027, 0.3259], ["O", "2b", 0, 0.5077, 0.5], ["O", "4c", 0.0841, 0.7306, 0.1747], ["O", "4c", 0.0891, 0.2461, 0.1806], ["O", "4c", 0.1735, 0.9921, 0.8261], ["O", "4c", 0.2497, 0.2848, 0.5136]], "relaxed_in": "r²SCAN+U (U = 1 eV on V)", "before_relaxation": {"source": "a calculated one from the Alexandria database", "space_group": "P-3m1", "cell": {"a": 5.587, "c": 6.924}, "sites": [["Li", "1a", 0, 0, 0], ["Ac", "1b", 0, 0, 0.5], ["Ac", "2d", "1/3", "2/3", 0.1526], ["V", "2d", "1/3", "2/3", 0.6697], ["O", "3f", 0.5, 0, 0.5], ["O", "6i", 0.1723, 0.8277, 0.8259]]}}, "notes_on_the_results": {"notes": ["The crystal's relaxation began in space group P-3m1 with 15 atoms in the primitive cell, and didn't keep that symmetry.", "Through its 6 O, Li shares faces with 8 Ac, and corners with 6 V. Through its 12 O, Ac1 shares faces with 2 Li, 6 Ac and 6 V, and corners with 12 Ac. Through its 12 O, Ac2 shares faces with 3 Li, 6 Ac and 5 V, and corners with 12 Ac. Through its 6 O, V shares faces with 8 Ac, and corners with 3 Li and 3 V (V–O–V 169 to 178°).", "Occupations of the d shells' natural orbitals, out of 1 for each spin, with U = 1 eV on V: V, majority 0.97, 0.37, 0.30, 0.23, 0.22 and minority 0.32, 0.30, 0.18 × 2, 0.13.", "The electrons with a U may settle in several states, and this is the lowest that a search found in this cell. The orbitals with a U have less symmetry than the starting structure, and the atoms were free to follow."]}, "run_times": {"relaxation_and_ground_state": ["The learned potential PET-OMat, first guess at the structure, which DFT may not use (15 atoms): 10 s on 4 vCPUs (Intel Xeon).", "r²SCAN+U single point, 14 runs: from 36 s (15 atoms, 60 k-points, light settings) to 3.3 min (30 atoms, 18 k-points, spin-polarised, light settings) on 4 vCPUs (Intel Xeon), summing to 25 min.", "r²SCAN+U single point, 12 runs (spin-polarised): from 40 s (15 atoms, 60 k-points, light settings) to 2.6 min (30 atoms, 50 k-points, light settings) on 16 vCPUs, summing to 16 min.", "r²SCAN+U search for the lowest filling of the orbitals, 3 runs (spin-polarised, light settings): from 69 s (30 atoms, 8 k-points) to 12 min (15 atoms, 18 k-points) on 4 vCPUs (Intel Xeon), summing to 15 min.", "r²SCAN+U relaxation, 3 runs (spin-polarised): from 6.9 min (30 atoms, 120 k-points, 5 steps) to 11 min (15 atoms, 135 k-points, 19 steps) on 16 vCPUs (Intel Xeon), summing to 25 min.", "r²SCAN+U single point with band energies, 3 runs (30 atoms, spin-polarised): from 42 s (36 k-points, bands at 14 k-points) to 6.4 min (120 k-points, bands at 121 k-points) on 16 vCPUs, summing to 10 min.", "r²SCAN+U+SOC single point with band energies (30 atoms, 36 k-points, bands at 14 k-points): 4.8 min on 16 vCPUs (AMD EPYC).", "Together these used 18 vCPU-hours."]}}